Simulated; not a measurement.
{"formula": "C28H24N2O4S4", "space_group": "P-1", "property": "Bader charges", "method": {"name": "r²SCAN+rVV10, with Bader's analysis of the density", "program": "our DFT code", "known_error": "In our tests on over 100 crystals, our DFT code's and VASP's mean charges of an element differed by 0.01 e in the median, and by about 0.3 e at most, in perchlorates, where our DFT code's match a calculation with all the electrons."}, "notes": ["Sites are numbered by element in the order of the structure's list, and are given only where an element's atoms differ by 0.05 e or more.", "A Bader charge is not an oxidation state: in a salt it's usually smaller, and in an alloy it also counts how the atoms share the space.", "Our own script averages the atoms' charges, and gives any maximum of the density on a bond between two like atoms of a non-metal or metalloid to those atoms."], "caution": "The crystal's structure or ground state is in some doubt; see the notes after the results.", "values": {"mean_charges_e": {"C": 0.19, "H": 0.04, "O": -1.2, "N": -1.26, "S": 0.3}, "charges_of_unlike_sites_e": {"C1": 0.03, "C2": 0.35, "C3": -0.19, "C4": -0.17, "C5": -0.02, "C6": 0.01, "C7": 0.02, "C8": 0.04, "C9": 1.51, "C10": 1.49, "C11": 0.02, "C12": -0.19, "C13": 0.0, "C14": -0.29, "H1": 0.03, "H2": 0.1, "H3": 0.04, "H4": 0.0, "H5": -0.01, "H6": 0.09, "H7": 0.1, "H8": 0.0, "H9": -0.01, "H10": 0.0, "H11": 0.02, "H12": 0.11, "S1": 0.26, "S2": 0.34}, "mean_basin_volumes_Å3": {"C": 9.1, "H": 6.9, "O": 19.4, "N": 11.0, "S": 23.5}}, "structure": {"cell": {"a": 4.697, "b": 11.044, "c": 12.534, "alpha": 72.19, "beta": 85.22, "gamma": 87.68}, "sites": [["C", "2i", 0.0111, 0.3776, 0.4249], ["C", "2i", 0.0487, 0.1821, 0.5935], ["C", "2i", 0.0714, 0.7366, 0.9275], ["C", "2i", 0.1308, 0.1742, 0.1332], ["C", "2i", 0.1718, 0.4812, 0.3333], ["C", "2i", 0.1969, 0.7364, 0.0237], ["C", "2i", 0.2107, 0.2867, 0.5031], ["C", "2i", 0.266, 0.1755, 0.2273], ["C", "2i", 0.3454, 0.9801, 0.651], ["C", "2i", 0.3554, 0.1194, 0.7575], ["C", "2i", 0.3925, 0.6364, 0.0597], ["C", "2i", 0.4156, 0.5566, 0.9931], ["C", "2i", 0.4486, 0.0703, 0.2618], ["C", "2i", 0.4526, 0.989, 0.1978], ["H", "2i", 0.0268, 0.55, 0.2814], ["H", "2i", 0.0731, 0.8738, 0.4446], ["H", "2i", 0.0971, 0.7767, 0.3537], ["H", "2i", 0.1187, 0.6765, 0.6128], ["H", "2i", 0.1404, 0.5788, 0.5259], ["H", "2i", 0.1424, 0.8054, 0.0678], ["H", "2i", 0.2295, 0.249, 0.2676], ["H", "2i", 0.3107, 0.5336, 0.369], ["H", "2i", 0.3098, 0.4407, 0.2778], ["H", "2i", 0.3352, 0.3399, 0.5436], ["H", "2i", 0.3646, 0.2423, 0.4552], ["H", "2i", 0.5149, 0.6236, 0.1319], ["O", "2i", 0.2715, 0.9335, 0.5822], ["O", "2i", 0.2984, 0.2129, 0.7875], ["N", "2i", 0.2403, 0.0945, 0.6665], ["S", "2i", 0.1968, 0.6092, 0.8829], ["S", "2i", 0.2355, 0.0415, 0.0906]], "relaxed_in": "r²SCAN+rVV10", "starting_structure": "a measured one from the Crystallography Open Database"}, "ground_state": {"method": "r²SCAN+rVV10", "program": "our DFT code", "energy_above_hull_meV_per_atom": 189, "magnetic_order": "none"}, "notes_on_the_results": {"notes": ["The remaining notes are on the crystal's structure and ground state.", "Its volume ends 8% smaller than in the measured structure from which it began. The calculation leaves out thermal and zero-point expansion.", "In our tests on crystals of molecules, so narrow a gap in r²SCAN+rVV10 was typically 25 to 40% narrower than HSE06's, which may itself be too narrow."]}, "run_times": {"this_property": ["Our DFT code, r²SCAN+rVV10 single point with Bader charges (62 atoms, 72 k-points): 37 s on 16 vCPUs (AMD EPYC)."]}}